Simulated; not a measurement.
{"formula": "Nb2Pd6Pt", "space_group": "C2/m", "property": "plasma frequency and Fermi velocity", "method": {"name": "r²SCAN", "program": "Our DFT code and BoltzTraP2 26.3.1", "known_error": "In our tests on 28 metals, its plasma frequencies missed the measured ones by 13% in the median and were mostly too high, most of all in the magnets Fe and FeSn, at 1.7 and 2.6 times the measured."}, "notes": ["BoltzTraP2 interpolated the bands from 9283 irreducible k-points. The sums over the Fermi surface are at 300 K, without spin–orbit coupling. The plasma frequency is Drude's, unscreened. All electrons are taken to have one mean free path λ, which isn't calculated. Correlations that make electrons heavier are left out."], "structure": {"cell": {"a": 11.924, "b": 3.888, "c": 6.313, "beta": 108.59}, "sites": [["Nb", "4i", 0.4403, 0, 0.677], ["Pd", "4i", 0.1047, 0, 0.6633], ["Pd", "4i", 0.2211, 0, 0.3375], ["Pd", "4i", 0.3351, 0, 0.9982], ["Pt", "2a", 0, 0, 0]], "relaxed_in": "r²SCAN", "starting_structure": "a calculated one from the Alexandria database"}, "values": {"plasma_frequency_eV": 3.16, "rms_fermi_velocity_1e5_m_per_s": 3.32, "resistivity_times_mean_free_path_1e-16_ohm_m2": 18.3, "lowest_plasma_frequency_eV": 2.75, "highest_plasma_frequency_eV": 3.37, "resistivity_times_mean_free_path_along_best_axis_1e-16_ohm_m2": 15.6, "resistivity_times_mean_free_path_along_worst_axis_1e-16_ohm_m2": 24.9}, "ground_state": {"method": "r²SCAN", "program": "our DFT code", "energy_above_hull_meV_per_atom": 56, "magnetic_order": "none"}, "repeats": [{"of": "a sum over the Fermi surface", "report": ["Fermi surface at 300 K, on the structure that our DFT code relaxed, by BoltzTraP2 on VASP's bands in r²SCAN without spin–orbit coupling.", "The plasma frequency is 3.37 eV at 15° from [10−1], 3.31 along b and 2.75 at 21° from [101], with a root mean square of 3.16. The root-mean-square velocity is 3.32 × 10⁵ m/s. On its own k-mesh and at 300 K, this sum has 0.53 states per eV and atom at the Fermi level.", "With one mean free path for all electrons, the resistivity times that path is 15.6 × 10⁻¹⁶ Ω m² at 13° from [10−1], 16.8 along b and 24.9 at 23° from [101], with a harmonic mean of 18.3.", "Each run chooses its own uniform k-mesh, which here has 36,504 points, so part of any difference from another run may be the mesh's.", "A check of the slopes at some points suggests that the interpolation makes the plasma frequency about 5% too low."], "run_times": {"this_calculation": ["BoltzTraP2, band interpolation and Boltzmann transport, 3 runs (9 atoms, 6 bands): from 3 s (429 irreducible k-points) to 7 s (1,171 irreducible k-points) on 4 vCPUs (AMD EPYC), summing to 14 s.", "BoltzTraP2, band interpolation and Boltzmann transport, 2 runs (9 atoms, 6 bands): 24 s (3,416 irreducible k-points) and 3.8 min (9,283 irreducible k-points) on 32 vCPUs."]}}], "notes_on_the_results": {"notes": ["The plasma frequency is 3.37 eV at 14° from [10−1], 3.31 along b and 2.75 at 21° from [101], with a root mean square of 3.16. On their own k-mesh, these sums have 0.53 states per eV and atom at the Fermi level.", "The resistivity times λ is 15.6 × 10⁻¹⁶ Ω m² at 12° from [10−1], 16.8 along b and 24.9 at 23° from [101], with a harmonic mean of 18.3."]}, "run_times": {"this_property": ["Our DFT code, r²SCAN single point with band energies, 21 runs (9 atoms, 360 k-points): from 11 s (bands at 153 k-points) to 34 s (bands at 1,032 k-points) on 16 vCPUs, summing to 6.6 min.", "BoltzTraP2, band interpolation and Boltzmann transport, 3 runs (9 atoms, 6 bands): from 4 s (153 irreducible k-points) to 7 s (1,171 irreducible k-points) on 4 vCPUs (AMD EPYC), summing to 15 s.", "BoltzTraP2, band interpolation and Boltzmann transport, 2 runs (9 atoms, 6 bands): 33 s (3,416 irreducible k-points) and 4.5 min (9,283 irreducible k-points) on 32 vCPUs (AMD EPYC).", "Together these used 4.4 vCPU-hours."]}}